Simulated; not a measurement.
{"film": "amorphous In–Ga oxide (In:Ga = 1:5)", "defect": "an oxygen vacancy", "method": "Plane-wave PAW DFT in VASP 6.6.1, with the potentials In_d, Ga_d_GW, Zn, O and H, at 450 eV, in a periodic amorphous cell of about 72 metal atoms, made self-consistent at the one k-point (¼, ¼, ¼). Each run begins with a rough one in PBEsol, which in a charged cell gives a BRMIX warning, as it starts from neutral atoms. Every run is a single point at a structure that r²SCAN relaxed in our DFT code, in a cell that a learned potential had quenched. A defect's structure is a minimum from a search about one site. It needn't be the lowest there, nor its charge the stable one. The cell has one defect for about 100 O, and a uniform background cancels any charge. Its O are matched to the perfect film's by the least movement, which also names any vacant site, and a distance from the defect is from the nearest of that site and its H. r²SCAN and LAK are meta-GGAs, and HSE06 is a screened hybrid. A shift is a core electron's binding energy, as XPS sees it, less its element's mean in the perfect cell. An initial-state shift has no hole, and is that of the depth of r²SCAN's 1s level, for the metals too. A shift with the hole comes from the cost in total energy of taking an electron from one atom's O 1s, In 3d, Ga 2p or Zn 2p shell and out of the cell, while the valence electrons relax, without spin, and the atoms and the other core electrons are held. That cost less the 1s level's depth is set against its mean over eight O, or two atoms of that metal, drawn at random from the perfect cell, and the difference is added to the initial-state shift. A defect's cell is aligned with the perfect one on the levels of the half of the atoms that lie furthest from the defect. The atoms described are any hydroxyl's O, the nearest metal to any H on metal and, where electrons are trapped, the nearby metal or pair of metals whose spheres gain most s electrons in r²SCAN. Beside an H, those must also match the metals that hold the electrons in our DFT code. If that leaves no O or no metal, the most changed one is added, which is that within 4 Å whose 1s level the defect moves most, up or down. In, Ga and Zn count as bonded to O within 2.65, 2.35 and 2.5 Å, and to H within 2.45, 2.2 and 2.25, and H to O within 1.3.", "film's_making": "The film is modelled by 8 cubic, periodic and stoichiometric cells of 180 atoms, with no surface and no hydrogen of their own. A learned potential cooled each from a melt, at 10 K/ps from 1,900 to 700 K, at no pressure. r²SCAN relaxed the cells to zero pressure, though a cube keeps a shear stress of about 1 GPa, and aged them: it put a vacancy (neutral, and +2) or a proton at each O, or a hydride beside each metal atom, relaxed, undid that and relaxed again, and kept any form that was over 0.04 eV lower with no O–O or metal–metal bond. A wider search can still find lower ones. A sputtered or ALD film isn't made so, and its structure may differ.", "known_errors": "An initial-state shift can have the wrong sign beside a defect: in our first 450 or so defects, r²SCAN's hole added 0.4 to 1.0 eV at a hydroxyl, and took 0.3 to 1.0 eV from a metal with trapped electrons, 0.2 ± 0.1 from a hydride's metal and 0.1 ± 0.2 from an O beside a vacancy. Beside a charged defect that was alone, with no free carriers, the shifts would be roughly 0.2 eV higher for each positive charge and lower for each negative one, which can be 100% of them, and that isn't added. The few drawn atoms leave the zero of the shifts with a hole unsure by about 0.04 eV, or 8% of a shift of 0.5 eV. In five defects' cells, a cutoff of 600 eV or four k-points moved r²SCAN's shifts by at most 0.01 eV, or 2% of their mean size. Between gases, such shifts were within about 5% of those of PySCF with all electrons, though each metal had only two or three gases. No larger cell was tried, and no second code has repeated a film.", "lab_check": "Against hydroxyls' measured O 1s shifts in eight crystalline hydroxides and oxyhydroxides, r²SCAN's were 14% (0.16 eV) off on average, mostly too small, which passes our bar of 25%. LAK's and HSE06's were 12% off. In amorphous InGaZnO₄, ZnGa₂O₄ and ZnAl₂O₄, seven separations of O 1s from a metal's line, less the same in that metal's own oxide, were 92% (0.23 eV) off in r²SCAN, which misses that bar, though the sources themselves scatter by 0.1 to 0.3 eV. The shifts of metal–metal bonds in GaSe and InSe had the right sign and were 33% too small, but are too few for a test. No shift at a vacancy or a hydride was checked.", "series": "XPS shifts: oxygen vacancies in amorphous In–Ga oxide (In:Ga = 1:5)", "cell": {"name": "cell 1, site 116", "atoms_with_no_defect": "In12 Ga60 O108", "side_Å": 12.97, "film's_density_g/cm³": 5.5}, "charge": "+2", "metals_about_the_vacant_site_in_the_perfect_film": "Ga4", "atoms_within_4_Å_of_the_defect_or_described_below,_by_their_numbers_in_this_cell,_xyz_in_Å": "the vacant site: 0.00 0.00 0.00; O 152: -0.64 0.80 -1.73; Ga 48: 1.48 0.26 1.56; O 163: -0.14 0.93 1.96; Ga 41: 0.62 -2.12 -0.30; Ga 28: -1.84 0.30 1.64; O 138: 1.92 -1.39 0.91; O 103: -0.64 -2.11 1.30; O 159: -1.05 -2.08 -1.36; O 139: 1.54 -1.36 -1.78; Ga 31: 0.74 0.08 -2.64; O 80: 2.41 1.51 0.53; O 153: -3.02 -0.63 0.55; O 83: -2.53 1.89 0.86; O 125: -0.06 3.33 0.51; Ga 59: 1.68 3.10 -0.02; In 9: -2.43 -2.56 0.13; Ga 42: -2.15 1.39 -2.44; O 95: 2.04 1.35 -2.77; Ga 53: -1.79 3.25 -0.13; O 164: 2.43 -0.13 3.10; In 1: -0.35 3.03 2.57", "atoms": [{"line": "O 1s of atom 95", "is": "the most changed O within 4 Å", "neighbours_(and_how_many_O_each_metal_has)": "Ga at 1.79 Å (4 O), Ga at 1.82 Å (4 O)", "from_the_defect_Å": 3.7, "in_the_perfect_film": "Ga at 1.84 Å (4 O), Ga at 1.85 Å (4 O), Ga at 1.97 Å (5 O)", "moved_from_there_Å": 1.29, "initial-state_shift_in_r²SCAN_eV": -0.84, "of_which_the_change_from_the_perfect_film_eV": -0.94, "shift_with_the_hole_eV": {"r²SCAN": -0.88, "LAK": -0.86, "HSE06": -0.92}}, {"line": "Ga 2p of atom 48", "is": "the most changed metal within 4 Å", "neighbours": "O at 1.80, 1.83, 1.85 and 1.86 Å; nearest metal Ga at 2.80 Å", "from_the_defect_Å": 2.16, "in_the_perfect_film": "O at 1.84, 1.87, 1.89, 1.94 and 2.10 Å; nearest metal Ga at 2.84 Å", "moved_from_there_Å": 0.06, "initial-state_shift_in_r²SCAN_eV": 0.04, "of_which_the_change_from_the_perfect_film_eV": 0.54, "shift_with_the_hole_eV": {"r²SCAN": 0.07, "LAK": 0.04, "HSE06": 0.08}}], "other_atoms_within_4_Å": {"columns": "the atom (and its neighbours), its distance from the defect in Å, its initial-state shift in r²SCAN, and the change in that from the perfect film, in eV", "rows": ["O 152 (Ga2, was Ga3) 2.01 -0.83 -0.89", "O 163 (InGa2) 2.17 0.38 0.87", "Ga 41 (5 O, was 6 O) 2.23 -0.06 0.48", "Ga 28 (4 O, was 5 O) 2.48 0.07 0.31", "O 138 (Ga3) 2.54 -0.20 0.50", "O 103 (InGa2) 2.56 0.26 0.25", "O 159 (InGa2) 2.70 -0.23 0.48", "O 139 (Ga3) 2.72 -0.21 0.19", "Ga 31 (4 O) 2.75 -0.59 -0.40", "O 80 (InGa2) 2.89 0.70 0.60", "O 153 (In2Ga, was In2Ga2) 3.13 -0.40 0.04", "O 83 (InGa2) 3.27 -0.12 0.15", "O 125 (InGa2) 3.37 0.66 0.34", "Ga 59 (4 O, was 5 O) 3.53 0.51 0.47", "In 9 (5 O) 3.53 -0.19 0.08", "Ga 42 (4 O) 3.54 -0.24 -0.43", "Ga 53 (4 O) 3.72 0.27 0.02", "O 164 (Ga3) 3.94 -0.07 0.49", "In 1 (5 O) 3.99 0.61 0.26"]}, "initial-state_shifts_in_r²SCAN_of_the_cell's_107_O": {"mean_change_from_the_perfect_film_of_the_12_within_4_Å_eV": 0.17, "greatest_eV": {"here": 0.89, "at_the_same_sites_in_the_perfect_film": 0.75}, "number_over_+0.8_eV": {"here": 2, "at_the_same_sites_in_the_perfect_film": 0}}, "rough_addition_to_the_shifts_beside_the_defect_if_it_were_alone,_with_no_background_or_free_carriers,_as_a_point_charge_in_the_film's_calculated_static_permittivity_eV": 0.44, "mean_seconds_for_one_hole_on_16_vCPUs,_with_the_last_two_starting_from_r²SCAN's_orbitals": {"the start in PBEsol": 361, "r²SCAN": 514, "LAK": 540, "HSE06": 3590}, "run_times": ["r²SCAN ground state, with core levels and field gradients, in VASP, 2 runs (179 to 180 atoms): 590 to 667 s each on 16 vCPUs (AMD EPYC, Intel Xeon).", "single points with a core hole in r²SCAN, then LAK, then HSE06, in VASP, 2 runs (179 atoms): 4,890 to 5,127 s each on 16 vCPUs (AMD EPYC).", "LAK ground state, with core levels and field gradients, in VASP (179 atoms): 862 s on 16 vCPUs (AMD EPYC).", "HSE06 ground state, with core levels and field gradients, in VASP (179 atoms): 3,265 s on 16 vCPUs (Intel Xeon)."]}